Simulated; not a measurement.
{"formula": "TaSe2", "space_group": "P-3m1", "property": "phonon-limited electrical resistivity", "method": {"name": "An attempt at harmonic phonons and their coupling to the electrons by linear response in r²SCAN, without spin–orbit coupling", "program": "dft", "known_error": "In our tests, several metals that have been made had an imaginary phonon in PBEsol, and of the 48 that didn't, three had one in r²SCAN."}, "notes": ["The second relaxation and the linear response have no dispersion forces."], "values": {"resistivity_300K_microohm_cm": null}, "structure": {"cell": {"a": 3.485, "c": 6.306}, "sites": [["Ta", "1a", 0, 0, 0], ["Se", "2d", "1/3", "2/3", 0.2592]], "relaxed_in": "r²SCAN+rVV10", "starting_structure": "a calculated one from the Materials Project"}, "ground_state": {"method": "r²SCAN+rVV10", "program": "dft", "energy_above_hull_meV_per_atom": 28, "magnetic_order": "none"}, "notes_on_the_results": {"notes": ["No value is given. In r²SCAN it has an imaginary harmonic phonon, of 5.0i meV at q = (0, 0.33, 0.33) in the reciprocal axes of the cell that is given. The crystal may distort, or be held by its atoms' own motion, or the functional may be wrong. In that phonon, Ta has 65% of the atoms' mean square displacement and Se 35%. That displacement is 68% in the plane of a and b and 32% along c. Of the mean square motion between Ta and its nearest neighbours (Se), 6% is along the bonds and the rest across them. For the linear response, the crystal was first relaxed again in r²SCAN, where its volume is 5.1% larger and its cell's proportions change by 3%. Spin–orbit coupling is left out, which may matter with Ta.", "The remaining notes are on the crystal's structure and ground state.", "The crystal lies 28 meV per atom above another structure of this formula, a measured one (COD 2310532) in space group P6_3/mmc."]}, "run_times": {"this_property": ["r²SCAN single point (3 atoms, 196 k-points): 4 s on 4 vCPUs (AMD EPYC).", "r²SCAN relaxation (3 atoms, 648 k-points, 6 steps): 11 s on 4 vCPUs (AMD EPYC).", "r²SCAN relaxation (3 atoms, 3,610 k-points, 6 steps): 14 s on 16 vCPUs (AMD EPYC).", "r²SCAN DFPT electron–phonon coupling with its ground state, Boltzmann resistivity and Eliashberg equations, stopped early after an imaginary phonon (3 atoms, 288 k-points, 36-point q-mesh): 47 s on 16 vCPUs (AMD EPYC).", "Together these used 17 vCPU-minutes."]}}